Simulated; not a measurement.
{"material": "amorphous La₃₉Sc₃₁Al₃₀ oxide", "family": "amorphous high-κ oxides", "design": {"base": "La", "second": "Al", "second_percent": 30, "third": "Sc", "third_percent": 31, "fourth": null, "fourth_percent": 0, "nitrogen": 0}, "nominal_atomic_percent": {"Al": 12.0, "La": 15.6, "O": 60.0, "Sc": 12.4}, "method": "One cell of this glass, which learned potentials quenched from the melt and DFT then relaxed. One cell's values scatter about the glass's. Springs kept the hot anions from pairing. So fast a quench leaves more disorder than a real glass has, and the composition may really crystallise or unmix. VASP then calculated the cells in r²SCAN+rVV10 at one k-point, without spin. A cell counts as relaxed if no force is over 0.15 eV/Å. A learned potential proposes how the ions follow a strain or a field, and directions in which it slides are pinned. That can leave one cell's modulus a fifth too high. The moduli are Voigt's averages, an upper bound. Neighbours are counted within 1.32 times the cation's usual distance to its three nearest anions, and their means are over the cations. The mean bond length averages each kind of bond's median. The formation energy is from the elements' crystals and molecules, whose runs had their own cutoff and k-meshes, with no correction. The electrons' responses are plain r²SCAN's. The spectrum is of independent electrons on a finer mesh, with the empty bands raised by HSE06's shift. Tauc's line is fitted where α is 30,000 to 200,000 per cm, and no gap is given where it ends well below the cells' lowest transitions. The index is at 633 nm, from ε∞ in a finite field, with that spectrum's dispersion.", "check_against_measurements": {"summary": "Against measurements on dense films and bulk glasses of oxides and oxynitrides, this method's mean error, and its root-mean-square error in a change, were: density 1% low and 5% (45 cases); Young's modulus 18% low and 21% (29 cases); index 1% high and 3% (34 cases); dielectric constant κ 3% low and 37% (76 cases); Tauc gap 13% low and 23% (31 cases, and 1 with no value). Over amorphous materials of all sorts, they were 1% high and 2% for 50 bond lengths, and 1% high and 13% for 53 coordination numbers. No formation energy or thermal conductivity was compared.", "properties": {"density": {"bar": "met", "least_change_taken_as_resolved": "12%"}, "Young's modulus": {"bar": "missed, with an error in a change of 21% (23% among films), against a bar of 11% and 64% for predicting no change", "least_change_taken_as_resolved": "26%"}, "refractive index": {"bar": "missed, with an error in a change of 4.1% among films, against a bar of 3.5% and 19% for predicting no change", "least_change_taken_as_resolved": "7%"}, "dielectric constant κ": {"bar": "missed, with an error in a change of 37% (45% among films), against a bar of 15% and 90% for predicting no change", "least_change_taken_as_resolved": "57%"}, "Tauc gap": {"bar": "missed, with an error in a change of 23%, against a bar of 9% and 39% for predicting no change", "least_change_taken_as_resolved": "26%"}, "mean bond length": {"bar": "missed, with an error in a change of 2.7% among films, against a bar of 2% and 22% for predicting no change", "least_change_taken_as_resolved": "4%"}, "mean coordination number": {"bar": "missed, with an error in a change of 13% (15% among films), against a bar of 10% and 69% for predicting no change", "least_change_taken_as_resolved": "17%"}}}, "known_limit": "In the comparison with measurements, five of nine films with much La or Zr had a calculated κ of 1.6 to 1.8 times the measured one, though two of LaLuO₃ had a third too little. So a rise in κ that comes from adding either may not be real.", "atoms_in_the_cell": {"Al": 12, "La": 16, "O": 60, "Sc": 12}, "density_g_per_cm3": 4.703, "mean_coordination": 5.625, "mean_bond_length_angstrom": 2.206, "formation_energy_ev_per_atom": -3.606, "failures": ["It gave no elastic constants. They came out unstable, which this method's noise can cause."], "structure_from_the_learned_potential": {"cubic_cell_side_angstrom": 11.201, "positions_angstrom": {"Al": [[0.742, 10.854, 0.927], [9.207, 4.71, 9.703], [4.34, 9.172, 7.283], [5.12, 6.784, 1.373], [7.264, 2.943, 0.377], [4.19, 1.019, 3.246], [8.966, 0.487, 7.703], [9.914, 7.37, 9.582], [8.132, 4.968, 2.624], [10.775, 2.866, 7.923], [8.048, 5.768, 5.519], [0.78, 1.234, 9.889]], "La": [[10.559, 11.088, 4.112], [6.411, 3.234, 7.853], [0.225, 4.149, 4.329], [0.082, 6.04, 7.404], [6.431, 0.072, 5.766], [10.759, 6.136, 1.214], [3.596, 5.507, 6.734], [10.117, 2.311, 1.326], [4.026, 1.235, 10.323], [6.488, 10.958, 1.892], [6.671, 7.098, 8.399], [2.509, 7.76, 10.145], [0.707, 9.998, 7.952], [2.643, 1.884, 6.7], [5.23, 3.887, 3.562], [5.093, 8.082, 4.396]], "O": [[2.108, 0.836, 8.809], [0.366, 2.904, 9.523], [4.469, 3.343, 6.322], [7.039, 9.874, 4.025], [5.287, 1.03, 8.399], [5.688, 6.718, 10.932], [9.452, 4.0, 8.121], [0.12, 8.288, 6.382], [9.824, 5.803, 5.474], [8.103, 9.397, 1.462], [1.133, 11.065, 5.835], [7.331, 4.892, 4.173], [5.39, 10.787, 11.0], [1.851, 9.559, 0.393], [6.02, 9.532, 7.721], [10.574, 1.141, 7.848], [4.688, 7.524, 6.728], [5.8, 1.407, 3.843], [7.404, 8.914, 10.085], [10.029, 8.647, 4.056], [4.476, 5.142, 1.551], [8.546, 6.596, 2.029], [4.191, 10.141, 5.821], [0.807, 6.287, 3.073], [9.746, 4.338, 2.585], [1.529, 6.001, 5.634], [1.346, 10.666, 2.781], [9.174, 7.544, 7.949], [7.801, 1.536, 6.908], [5.947, 3.059, 10.424], [0.619, 3.875, 0.899], [3.054, 1.29, 4.515], [11.094, 10.944, 10.284], [10.714, 5.646, 9.926], [10.269, 11.045, 1.506], [4.214, 5.965, 4.18], [2.972, 9.206, 8.328], [0.382, 7.986, 9.145], [6.962, 4.013, 1.735], [3.652, 7.648, 1.681], [1.87, 6.107, 0.405], [5.076, 5.146, 8.727], [2.471, 3.969, 3.135], [7.643, 7.504, 5.194], [4.073, 1.871, 1.739], [2.443, 8.509, 4.065], [9.773, 8.176, 11.13], [1.409, 1.274, 0.43], [3.119, 3.534, 10.756], [6.271, 7.644, 2.332], [7.805, 1.39, 0.967], [2.144, 5.686, 8.701], [0.738, 3.392, 6.696], [10.81, 2.005, 3.566], [8.307, 6.218, 10.031], [8.757, 3.55, 10.877], [8.425, 0.034, 9.323], [9.101, 10.372, 6.49], [4.189, 10.457, 2.974], [7.142, 5.31, 6.932]], "Sc": [[6.516, 10.586, 9.345], [4.822, 4.71, 10.635], [2.357, 2.958, 1.418], [2.558, 10.502, 4.655], [2.758, 9.317, 2.126], [1.417, 4.578, 10.266], [0.729, 7.59, 4.603], [2.756, 5.91, 2.602], [8.175, 8.311, 3.235], [7.641, 7.627, 0.358], [9.241, 10.171, 11.037], [9.305, 8.427, 6.108]]}}, "structure_relaxed_by_dft": {"cubic_cell_side_angstrom": 11.262, "positions_angstrom": {"Al": [[0.899, 10.989, 1.022], [9.24, 4.699, 9.718], [4.359, 9.253, 7.288], [5.04, 6.64, 1.485], [7.348, 3.025, 0.38], [4.245, 1.009, 3.242], [8.987, 0.356, 7.837], [9.944, 7.388, 9.583], [8.168, 5.013, 2.568], [10.826, 2.836, 7.971], [8.1, 5.787, 5.488], [0.873, 1.289, 10.053]], "La": [[10.668, 11.156, 4.171], [6.358, 3.291, 7.827], [0.156, 4.155, 4.359], [0.071, 6.057, 7.388], [6.477, 0.034, 5.771], [10.855, 6.119, 1.166], [3.616, 5.596, 6.731], [10.262, 2.336, 1.331], [4.036, 1.314, 10.32], [6.584, 11.09, 1.88], [6.691, 7.05, 8.378], [2.453, 7.841, 10.128], [0.707, 10.128, 7.99], [2.814, 1.939, 6.772], [5.288, 3.858, 3.696], [5.21, 8.145, 4.398]], "O": [[2.083, 0.858, 8.879], [0.336, 2.895, 9.595], [4.578, 3.553, 6.092], [7.097, 9.898, 3.989], [4.69, 1.583, 8.121], [5.604, 6.605, 11.104], [9.483, 3.964, 8.147], [0.066, 8.337, 6.412], [9.876, 5.842, 5.459], [8.109, 9.426, 1.388], [1.178, 11.087, 5.868], [7.428, 4.867, 4.149], [5.576, 11.046, 10.977], [1.946, 9.648, 0.443], [5.969, 9.78, 7.784], [10.538, 1.122, 7.835], [4.774, 7.605, 6.794], [5.875, 1.383, 3.862], [7.115, 8.67, 10.093], [10.056, 8.725, 4.076], [4.237, 5.038, 1.67], [8.642, 6.645, 2.03], [4.301, 10.136, 5.766], [0.767, 6.404, 3.055], [9.774, 4.337, 2.52], [1.563, 6.065, 5.543], [1.452, 10.739, 2.843], [9.172, 7.563, 7.97], [7.584, 1.287, 7.378], [6.052, 3.042, 10.436], [0.716, 3.943, 0.904], [3.18, 1.25, 4.573], [11.249, 11.076, 10.457], [10.731, 5.678, 9.875], [10.453, 11.072, 1.609], [4.343, 5.998, 4.343], [2.949, 9.295, 8.274], [0.323, 8.087, 9.173], [6.921, 4.219, 1.612], [3.644, 7.568, 1.928], [1.776, 6.216, 0.177], [5.105, 5.161, 8.764], [2.381, 4.018, 3.325], [7.683, 7.524, 5.172], [4.13, 1.984, 1.812], [2.445, 8.546, 4.13], [9.738, 8.155, 11.139], [1.545, 1.359, 0.499], [3.173, 3.609, 10.722], [6.298, 7.532, 2.327], [7.902, 1.533, 1.123], [2.117, 5.731, 8.649], [0.712, 3.445, 6.757], [10.763, 2.019, 3.632], [8.278, 6.165, 10.065], [8.88, 3.563, 10.958], [8.675, 10.911, 9.448], [9.073, 10.43, 6.487], [4.262, 10.512, 2.912], [7.205, 5.315, 6.902]], "Sc": [[6.715, 10.429, 9.488], [4.907, 4.696, 10.684], [2.558, 3.254, 1.456], [2.611, 10.563, 4.689], [2.812, 9.314, 2.18], [1.43, 4.622, 10.232], [0.671, 7.684, 4.61], [2.761, 5.982, 3.067], [8.253, 8.356, 3.196], [7.587, 7.531, 0.363], [9.52, 10.157, 11.236], [9.325, 8.473, 6.132]]}}, "run_times": ["melt and quench on the learned potential PET-MAD-S 1.6 (with VASP's single points, to correct its pressure), 6 runs (100 atoms): 5,728 to 9,083 s each on 4 vCPUs (AMD EPYC).", "r²SCAN+rVV10 relaxation in VASP, 6 runs (100 atoms): 486 to 2,522 s each on 16 vCPUs (AMD EPYC).", "r²SCAN response to a field in VASP, 4 runs (100 atoms): 1,860 to 6,368 s each on 16 vCPUs (AMD EPYC, Intel Xeon).", "r²SCAN response to a field in VASP (again, by damped steps, as the Born charges had missed their sum rule) (100 atoms): 4,557 s on 16 vCPUs (AMD EPYC).", "r²SCAN+rVV10 force constants in VASP, 4 runs (100 atoms): 1,145 to 2,547 s each on 16 vCPUs (AMD EPYC).", "r²SCAN+rVV10 elastic constants in VASP, 5 runs (100 atoms): 1,548 to 2,441 s each on 16 vCPUs (AMD EPYC).", "HSE06 levels in VASP, 4 runs (100 atoms): 346 to 536 s each on 16 vCPUs (AMD EPYC).", "r²SCAN optical spectrum in VASP, 4 runs (100 atoms): 1,318 to 1,855 s each on 16 vCPUs (AMD EPYC, Intel Xeon).", "r²SCAN+rVV10 elastic constants in VASP, with no result: 1,377 s on 16 vCPUs (Intel Xeon)."]}